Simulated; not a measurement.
{"series": "Guests making the same hops into vacancies of amorphous Zr₄₁Si₁₁N₄₈, in which only the guest changes", "guest": "Mg", "host": "amorphous Zr₄₁Si₁₁N₄₈", "what": "One Mg atom on a site of Zr, hopping into a vacancy of that site's element beside it. A real glass needn't diffuse by vacancies, which can close up, above all when it's warm.", "method": "Plane-wave PAW DFT in our DFT code, in neutral cells at the host's own lattice, with a Gaussian smearing of 0.1 eV and no vibrational terms. r²SCAN relaxed the atoms to about 0.025 eV/Å, and ran climbing-image elastic bands to 0.06, at the one k-point (¼, ¼, ¼) and without the program's default test that a top has only one unstable direction. Its energies are single points with a search for lower electronic states, on a shifted 2×2×2 mesh, with a smooth cutoff centred on 510 eV, and are extrapolated to no smearing. PBEsol and RPBE have the same structures, scaled to the host's volume in that functional, with no relaxation or search of their own, so a very low barrier can come out negative. They start from r²SCAN's state, or for a foreign guest from V to Ni afresh, with a moment on it.", "search": "The learned potential PET-MAD-S 1.6 tried 24 random vacancies, each with up to three of its nearest like atoms. 19 stayed open at both ends of a hop with a barrier, and each took its easiest such hop. r²SCAN ran 11 of them for the host's own atom, and these are among those that it confirmed. So they aren't a fair sample of all its sites, and probably favour that atom over a guest. A guest starts from that atom's band. The potential also relaxed three bowed paths for it, and r²SCAN ran the lowest that went another way, if that was about as low. Other neighbours' hops, and the vacancy's way back round the guest, weren't tried.", "definitions": "The substitution energy is that of exchanging a host atom for the guest, with both elements as reservoirs. It and the binding count from any lower state to which the host relaxed once its atom was put back (host_settled_by_eV). A vacancy's formation energy is against its own element too. The binding is positive where the guest makes the vacancy cheaper to form. The barrier is the path's top over its start. The activation over the host's own atom is the guest's barrier, less that atom's on the same hop and less the binding. An element's reference is its crystal, relaxed in each functional: hexagonal close-packed Mg; hexagonal close-packed Zr. A rate is (kT/h) exp(−barrier/kT), with that prefactor assumed, for a guest that is already at the start. It ignores the hop back, and so is no rate of diffusion. Neighbours lie within 0.45 Å of the sum of the two covalent radii. Charges and volumes are Bader's, and are null where the program warned of unstable basins at or beside the guest, and for Be, whose charges proved erratic. Moments are Hirshfeld's, and in a host that is otherwise no magnet a small one on the cell alone may be an artefact. atoms_near lists those within 3.6 Å of the guest, by their x, y and z from it in Å. band is at the one k-point, and gives each image's distance of the guest from its start in Å, and its energy in eV. Of the other bands, an unfinished one was usually stopped as too high, so its top is no saddle, and one to no well ends under 0.05 eV below its top. band's_warnings are the program's own codes. estimated_change_at_a_relaxed_volume_eV comes from the pressures and the bulk modulus, and isn't included in any value.", "lab_check": "This sort of host hasn't been checked. In metallic glasses, changes between guests in the main method's mean activation over the host's own atom missed those in measured activation energies of diffusion by 105% of their size.", "known_errors": "Sites differ, and one guest's barriers in one host scatter by a median 60% of their mean. A missed path leaves a barrier too high. Twice as many bowed paths from another seed moved 48 barriers by a mean of 0.000 eV (0.0% of their mean size). Going from the one k-point to the mesh moved 1309 barriers of voids and vacancies by a mean of 0.05 eV (5% of their mean size), and a 3×3×3 mesh then moved 16 voids' barriers by a mean of 0.02 eV (1% of their mean size). VASP's r²SCAN, on the same structures, differed from 23 barriers by a mean of 0.005 eV (0.5% of their mean size). The test of a top's order left 13 voids' barriers unchanged, 12 of them in metallic glasses. Three more, in trial cells of nitrides, gave no comparison, as the repeat found a lower start. No larger cell was tried.", "the_host": {"cells": "3 periodic cells with no surface, chosen from four or five for a low energy and no strong Bragg peak, though so small a cell can be partly ordered or demixed. Learned potentials quenched them from the melt (NEP89, under 1 GPa, at about 100 and 500 K/ps; PET-MAD-S 1.6 at about 200 K/ps), with springs to keep hot anions from pairing. The learned PET-MAD-S 1.6 annealed each briefly and kept whichever of 430 or more local disturbances, swaps of unlike atoms among them, lowered it, and r²SCAN relaxed it to about zero stress. Such a glass can still settle further, and a deposited film can be more porous, less pure or crystalline.", "atoms_in_a_cell": {"N": 54, "Si": 12, "Zr": 46}, "in_r²SCAN_without_spin": {"density_g_cm3": 5.44, "one_cell's_rough_bulk_modulus_GPa": 140, "states_at_the_Fermi_level_per_eV_and_atom": 0.15}}, "over_the_hops": {"on_Zr_sites": {"substitution_energy_eV": {"count": 4, "mean": {"r²SCAN": 1.43, "PBEsol": 1.72, "RPBE": 1.44}, "r²SCAN's_range": [1.15, 1.75], "r²SCAN's_standard_error": 0.12, "methods'_agreement_beyond_0.05_eV": {"on_each_member's_sign": {"agree": 4, "disagree": 0}, "on_each_pair's_order": {"agree": 6, "disagree": 0}}}, "binding_to_the_vacancy_eV": {"count": 3, "mean": {"r²SCAN": -0.47, "PBEsol": -0.43, "RPBE": -0.34}, "r²SCAN's_range": [-0.61, -0.4], "r²SCAN's_standard_error": 0.07, "methods'_agreement_beyond_0.05_eV": {"on_each_member's_sign": {"agree": 3, "disagree": 0}, "on_each_pair's_order": {"agree": 2, "disagree": 0, "too_close_to_tell": 1}}}, "barrier_eV": {"count": 3, "mean": {"r²SCAN": 1.04, "PBEsol": 1.03, "RPBE": 0.91}, "r²SCAN's_range": [0.99, 1.11], "r²SCAN's_standard_error": 0.04, "methods'_agreement_beyond_0.05_eV": {"on_each_member's_sign": {"agree": 3, "disagree": 0}, "on_each_pair's_order": {"agree": 0, "disagree": 0, "too_close_to_tell": 3}}}, "activation_over_the_host's_own_atom_eV": {"count": 3, "mean": {"r²SCAN": -0.98, "PBEsol": -1.13, "RPBE": -1.04}, "r²SCAN's_range": [-1.43, -0.33], "r²SCAN's_standard_error": 0.33, "methods'_agreement_beyond_0.05_eV": {"on_each_member's_sign": {"agree": 3, "disagree": 0}, "on_each_pair's_order": {"agree": 3, "disagree": 0}}}}}, "hops": [{"hop": 1, "cell": 1, "between_sites_of": "Zr", "barrier_eV": {"r²SCAN": 1.02, "PBEsol": 0.95, "RPBE": 0.95}, "end_over_start_eV": {"r²SCAN": 0.92, "PBEsol": 0.87, "RPBE": 0.84}, "substitution_energy_eV": {"r²SCAN": 1.37, "PBEsol": 1.65, "RPBE": 1.38}, "binding_to_the_vacancy_eV": {"r²SCAN": -0.4, "PBEsol": -0.38, "RPBE": -0.3}, "activation_over_the_host's_own_atom_eV": {"r²SCAN": -1.19, "PBEsol": -1.45, "RPBE": -1.27}, "barrier_of_the_host's_own_atom_eV": {"r²SCAN": 2.61, "PBEsol": 2.78, "RPBE": 2.51}, "vacancy's_formation_energy_with_no_guest_eV": {"r²SCAN": 1.91, "PBEsol": 2.04, "RPBE": 1.53}, "log10_of_the_hop's_rate_per_s": {"100 °C": {"r²SCAN": -0.8, "PBEsol": 0.0, "RPBE": 0.1, "spread": 0.9}, "400 °C": {"r²SCAN": 5.5, "PBEsol": 6.0, "RPBE": 6.1, "spread": 0.6}}, "in_r²SCAN": {"with_no_vacancy": {"distance_from_the_site_Å": 0.3, "neighbours": {"N": {"count": 3, "shortest_Å": 2.06, "mean_Å": 2.07}, "Si": {"count": 1, "shortest_Å": 2.64, "mean_Å": 2.64}, "Zr": {"count": 7, "shortest_Å": 2.91, "mean_Å": 3.3}}, "charge_e": 1.68, "volume_Å³": 5.4, "moment_μB": 0.0}, "at_the_start": {"neighbours": {"N": {"count": 3, "shortest_Å": 2.03, "mean_Å": 2.11}, "Si": {"count": 1, "shortest_Å": 2.65, "mean_Å": 2.65}, "Zr": {"count": 6, "shortest_Å": 3.0, "mean_Å": 3.35}}, "charge_e": 1.68, "volume_Å³": 5.7, "moment_μB": 0.0, "atoms_near": "N 1.18 1.47 -0.74; N -0.59 -0.55 1.96; N 1.11 -1.87 -0.21; Si -2.01 -1.31 -1.12; N -2.36 1.57 0.53; Zr -0.01 -2.65 1.41; Zr -1.67 1.35 2.45; Zr 0.01 -2.97 -1.71; Zr 2.23 2.55 0.59; Zr 2.33 1.05 -2.34; Zr -1.07 0.07 -3.33"}, "at_the_top": {"neighbours": {"N": {"count": 2, "shortest_Å": 1.96, "mean_Å": 1.99}, "Si": {"count": 1, "shortest_Å": 2.87, "mean_Å": 2.87}, "Zr": {"count": 5, "shortest_Å": 3.08, "mean_Å": 3.28}}, "charge_e": 1.64, "volume_Å³": 7.0, "moment_μB": 0.0, "cell's_moment_μB": 0.1, "atoms_near": "N 1.84 0.17 -0.67; N -1.77 -0.24 0.95; Si -0.03 2.11 1.94; Zr -2.88 -0.74 -0.79; Zr -1.08 -0.50 2.92; Zr 3.02 0.60 0.97; Si -1.19 -2.97 -0.50; N -0.06 -2.37 2.48; Zr -0.48 -1.80 -2.92; Zr -2.79 1.64 1.31"}, "moving_most_across_the_top": "the guest", "at_the_end": {"neighbours": {"N": {"count": 2, "shortest_Å": 2.0, "mean_Å": 2.04}, "Si": {"count": 1, "shortest_Å": 2.69, "mean_Å": 2.69}, "Zr": {"count": 5, "shortest_Å": 3.17, "mean_Å": 3.3}}, "charge_e": 1.63, "volume_Å³": 6.6, "moment_μB": 0.0, "cell's_moment_μB": 0.0}, "jump_Å": 2.77, "neighbours_left_behind": 7, "other_atoms_that_moved_over_1_Å": [], "band": [[0.0, 0.0], [0.4, 0.06], [0.7, 0.18], [1.1, 0.51], [1.5, 0.89], [2.0, 1.03], [2.4, 0.98], [2.8, 0.92]], "moved_with_spin": false, "rise_in_the_cell's_pressure_from_start_to_top_GPa": 0.35, "estimated_change_at_a_relaxed_volume_eV": {"barrier": 0.0}}}, {"hop": 2, "cell": 2, "between_sites_of": "Zr", "doubts": ["Some of these results are doubtful; see the notes after them."], "barrier_eV": {"r²SCAN": 1.11, "PBEsol": 1.27, "RPBE": 0.91}, "end_over_start_eV": {"r²SCAN": 0.87, "PBEsol": 1.1, "RPBE": 0.7}, "substitution_energy_eV": {"r²SCAN": 1.46, "PBEsol": 1.8, "RPBE": 1.51}, "binding_to_the_vacancy_eV": {"r²SCAN": -0.61, "PBEsol": -0.59, "RPBE": -0.45}, "activation_over_the_host's_own_atom_eV": {"r²SCAN": -0.33, "PBEsol": -0.34, "RPBE": -0.42}, "barrier_of_the_host's_own_atom_eV": {"r²SCAN": 2.05, "PBEsol": 2.2, "RPBE": 1.78}, "vacancy's_formation_energy_with_no_guest_eV": {"r²SCAN": 2.21, "PBEsol": 2.77, "RPBE": 2.02}, "log10_of_the_hop's_rate_per_s": {"100 °C": {"r²SCAN": -2.1, "PBEsol": -4.3, "RPBE": 0.6, "spread": 4.9}, "400 °C": {"r²SCAN": 4.8, "PBEsol": 3.6, "RPBE": 6.4, "spread": 2.8}}, "in_r²SCAN": {"with_no_vacancy": {"distance_from_the_site_Å": 0.0, "neighbours": {"N": {"count": 5, "shortest_Å": 2.13, "mean_Å": 2.17}, "Zr": {"count": 6, "shortest_Å": 2.95, "mean_Å": 3.05}}, "charge_e": 1.7, "volume_Å³": 4.8, "moment_μB": 0.0, "cell's_moment_μB": 0.4}, "at_the_start": {"neighbours": {"N": {"count": 5, "shortest_Å": 2.07, "mean_Å": 2.21}, "Zr": {"count": 6, "shortest_Å": 3.03, "mean_Å": 3.18}}, "charge_e": 1.71, "volume_Å³": 5.1, "moment_μB": 0.0, "atoms_near": "N 0.87 -1.51 -1.13; N -0.31 -0.75 1.98; N -1.51 1.61 0.10; N 1.89 0.62 1.06; N 0.81 1.35 -1.76; Si -2.33 -1.15 -1.47; Zr -1.14 1.08 2.59; Zr 2.70 1.25 -0.73; Zr 1.73 -1.33 2.18; Zr -1.35 1.83 -2.10; Zr 1.10 -0.37 -3.02; Zr -3.49 0.72 0.27"}, "at_the_top": {"neighbours": {"N": {"count": 2, "shortest_Å": 1.96, "mean_Å": 1.98}, "Si": {"count": 1, "shortest_Å": 2.53, "mean_Å": 2.53}, "Zr": {"count": 5, "shortest_Å": 3.11, "mean_Å": 3.38}}, "charge_e": 1.67, "volume_Å³": 6.2, "moment_μB": 0.0, "atoms_near": "N 0.33 0.40 1.89; N 1.50 -0.41 -1.25; Si -1.86 0.19 -1.71; N -0.50 -2.89 -0.55; N -1.03 2.93 -0.08; Zr 0.64 -2.14 -2.17; Zr 2.44 0.06 2.13; Zr -0.45 2.30 2.37; N 2.53 1.92 1.11; N 1.45 2.60 -1.92; Zr -2.95 2.04 0.17"}, "moving_most_across_the_top": "the guest", "at_the_end": {"neighbours": {"N": {"count": 3, "shortest_Å": 2.0, "mean_Å": 2.07}, "Si": {"count": 1, "shortest_Å": 2.68, "mean_Å": 2.68}, "Zr": {"count": 5, "shortest_Å": 2.93, "mean_Å": 3.28}}, "charge_e": 1.69, "volume_Å³": 5.8, "moment_μB": 0.0}, "jump_Å": 2.06, "neighbours_left_behind": 8, "other_atoms_that_moved_over_1_Å": ["N 1.0"], "band": [[0.0, 0.0], [0.2, 0.07], [0.4, 0.2], [0.6, 0.49], [0.8, 0.79], [1.1, 1.04], [1.4, 1.13], [1.7, 1.01], [2.0, 0.85], [2.1, 0.83]], "moved_with_spin": false, "rise_in_the_cell's_pressure_from_start_to_top_GPa": 0.87, "estimated_change_at_a_relaxed_volume_eV": {"barrier": 0.01}}, "notes_on_the_results": {"doubts": ["At the end, the guest lies over 1 Å from its place in the hop of the host's own atom."]}}, {"hop": 3, "cell": 2, "between_sites_of": "Zr", "no_barrier": "The guest hardly rests at its start, as its path rises by under 0.05 eV, on the band or in the single points.", "no_binding": "The pair falls from its start with hardly any barrier, so that is no resting place.", "substitution_energy_eV": {"r²SCAN": 1.15, "PBEsol": 1.52, "RPBE": 1.23}, "barrier_of_the_host's_own_atom_eV": {"r²SCAN": 0.39, "PBEsol": 0.32, "RPBE": 0.45}, "vacancy's_formation_energy_with_no_guest_eV": {"r²SCAN": 4.47, "PBEsol": 4.95, "RPBE": 3.87}, "in_r²SCAN": {"with_no_vacancy": {"distance_from_the_site_Å": 0.1, "neighbours": {"N": {"count": 5, "shortest_Å": 2.04, "mean_Å": 2.23}, "Zr": {"count": 9, "shortest_Å": 2.97, "mean_Å": 3.21}}, "charge_e": 1.7, "volume_Å³": 5.2, "moment_μB": 0.0}, "at_the_start": {"neighbours": {"N": {"count": 3, "shortest_Å": 1.99, "mean_Å": 2.15}, "Zr": {"count": 7, "shortest_Å": 3.07, "mean_Å": 3.22}}, "charge_e": 1.69, "volume_Å³": 6.1, "moment_μB": 0.0, "atoms_near": "N -0.55 -0.44 1.87; N -0.11 -1.30 -1.73; N 2.22 -0.30 0.46; N 0.23 2.54 1.00; Zr 2.10 -1.97 -1.07; Zr 1.46 -1.80 2.06; Zr -2.25 -0.73 -2.04; N 0.95 -2.97 0.32; Zr -0.43 1.44 2.77; N 1.40 1.85 -2.15; Zr 0.64 0.17 -3.14; Zr 2.30 1.99 1.32; Zr 0.58 3.35 -0.95; N 2.53 -0.47 -2.51"}}}, {"hop": 4, "cell": 3, "between_sites_of": "Zr", "doubts": ["Some of these results are doubtful; see the notes after them."], "barrier_eV": {"r²SCAN": 0.99, "PBEsol": 0.88, "RPBE": 0.87}, "end_over_start_eV": {"r²SCAN": -0.03, "PBEsol": -0.07, "RPBE": -0.01}, "substitution_energy_eV": {"r²SCAN": 1.75, "PBEsol": 1.9, "RPBE": 1.63}, "binding_to_the_vacancy_eV": {"r²SCAN": -0.41, "PBEsol": -0.33, "RPBE": -0.28}, "activation_over_the_host's_own_atom_eV": {"r²SCAN": -1.43, "PBEsol": -1.62, "RPBE": -1.42}, "barrier_of_the_host's_own_atom_eV": {"r²SCAN": 2.83, "PBEsol": 2.83, "RPBE": 2.58}, "vacancy's_formation_energy_with_no_guest_eV": {"r²SCAN": 5.22, "PBEsol": 5.4, "RPBE": 4.23}, "log10_of_the_hop's_rate_per_s": {"100 °C": {"r²SCAN": -0.5, "PBEsol": 1.1, "RPBE": 1.2, "spread": 1.7}, "400 °C": {"r²SCAN": 5.7, "PBEsol": 6.6, "RPBE": 6.6, "spread": 0.9}}, "in_r²SCAN": {"with_no_vacancy": {"distance_from_the_site_Å": 0.1, "neighbours": {"N": {"count": 4, "shortest_Å": 2.07, "mean_Å": 2.15}, "Zr": {"count": 4, "shortest_Å": 3.1, "mean_Å": 3.3}}, "charge_e": 1.72, "volume_Å³": 5.8, "moment_μB": 0.0}, "at_the_start": {"neighbours": {"N": {"count": 4, "shortest_Å": 2.0, "mean_Å": 2.11}, "Zr": {"count": 3, "shortest_Å": 3.02, "mean_Å": 3.25}}, "charge_e": 1.72, "volume_Å³": 5.7, "moment_μB": 0.0, "atoms_near": "N 0.50 1.18 1.54; N -1.83 -0.64 0.79; N 1.29 -1.53 0.76; N 0.76 0.95 -1.81; Zr 1.33 -0.37 2.69; N -1.77 -0.98 -2.28; Zr -3.05 -1.12 -0.60; Zr -1.00 0.98 -3.13"}, "at_the_top": {"neighbours": {"N": {"count": 4, "shortest_Å": 1.94, "mean_Å": 2.25}, "Zr": {"count": 4, "shortest_Å": 3.27, "mean_Å": 3.38}}, "charge_e": 1.71, "volume_Å³": 6.3, "moment_μB": 0.0, "atoms_near": "N 1.36 0.30 1.35; N -1.21 -1.49 0.55; N 1.48 0.14 -2.04; N -1.76 1.83 0.16; Zr -2.35 -2.10 -0.87; N -1.03 -1.89 -2.52; Zr -0.21 0.05 -3.37; Zr -0.36 3.33 0.39; N 2.21 -2.58 0.70; Si -3.31 1.08 0.14; Zr 2.16 -1.30 2.43"}, "moving_most_across_the_top": "the guest", "at_the_end": {"neighbours": {"N": {"count": 4, "shortest_Å": 2.11, "mean_Å": 2.2}, "Zr": {"count": 3, "shortest_Å": 3.14, "mean_Å": 3.36}}, "charge_e": 1.74, "volume_Å³": 5.8, "moment_μB": 0.0}, "jump_Å": 3.22, "neighbours_left_behind": 4, "other_atoms_that_moved_over_1_Å": [], "band": [[0.0, 0.0], [0.1, 0.04], [0.4, 0.34], [0.8, 0.74], [1.3, 0.99], [1.6, 0.92], [2.1, 0.67], [2.4, 0.48], [2.8, 0.21], [3.1, 0.03], [3.2, -0.03]], "moved_with_spin": false, "rise_in_the_cell's_pressure_from_start_to_top_GPa": -0.03, "estimated_change_at_a_relaxed_volume_eV": {"barrier": 0.0}}, "notes_on_the_results": {"doubts": ["At the start, a host atom lies over 1 Å from its place in the hop of the host's own atom.", "At the end, a host atom lies over 1 Å from its place in the hop of the host's own atom."]}}], "run_times": ["r²SCAN relaxations and elastic bands in our DFT code, for a hop into a vacancy, 4 runs (111 atoms): 23 to 46 s each on one H200.", "searches for lower electronic states, and single points in r²SCAN, PBEsol and RPBE, in our DFT code, 7 runs (111 to 112 atoms): 25 to 129 s each on one H200.", "a search for paths on the learned potential PET-MAD-S 1.6, 4 runs (111 atoms): 507 to 732 s each on 4 vCPUs (AMD EPYC).", "r²SCAN relaxations and elastic bands in our DFT code, for a hop into a vacancy, 4 runs (111 atoms): 27 to 67 s each on one H100.", "searches for lower electronic states, and single points in r²SCAN, PBEsol and RPBE, in our DFT code, 8 runs (111 to 112 atoms): 30 to 116 s each on one H100.", "r²SCAN relaxations in our DFT code, of a guest on the host's site, 4 runs (112 atoms): 95 to 324 s each on 8 vCPUs (AMD EPYC 9755, Intel Xeon).", "r²SCAN relaxation of an element's crystal in our DFT code, 2 runs (2 atoms): 7 to 12 s each on 8 vCPUs (AMD EPYC).", "PBEsol relaxation of an element's crystal in our DFT code, 2 runs (2 atoms): 6 to 8 s each on 8 vCPUs (AMD EPYC).", "RPBE relaxation of an element's crystal in our DFT code, 2 runs (2 atoms): 7 to 9 s each on 8 vCPUs (AMD EPYC)."]}